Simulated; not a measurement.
{"conductor": "NiSi (MnP type)", "space_group": "Pnma", "boundary": "(011) twin boundary", "disorientation_deg": 62, "guest": "N as an interstitial", "series": ["The resistance that guests add to the (011) twin boundary of NiSi (MnP type)", "The resistance that N adds to conductors' grain boundaries"], "method": "Landauer transmission at zero bias between two semi-infinite perfect crystals, from plane-wave PAW DFT in our DFT code, in r²SCAN, PBEsol and LAK (the meta-GGA of Lebeda, Aschebrock and Kümmel), all on one structure. The junction's potential comes from a slab of 281 atoms, with about 15 Å or more of each crystal, k-points that span 38 Å or more, a Gaussian smearing of 0.1 eV and no search for lower electronic states. Each crystal's potential comes from a bulk run of its own. The plane waves fade out smoothly around 510 eV in r²SCAN, 480 eV in PBEsol and 570 eV in LAK. The conductance per area, G, is averaged over the electrons' energies at 300 K, with the atoms at rest, and is summed over 358 inequivalent k-points in r²SCAN, which the program refined. With G₁ and G₂ the perfect crystals' ballistic conductances, the specific resistance is 1/G − (1/G₁ + 1/G₂)/2, a formula that takes the arriving electrons' directions to be randomised. 1 fΩ m² is 10⁻¹⁵ Ω m². Those sizes and methods are of the cell with 1.51 guests per nm². The clean boundary has the same cutoffs, in its own repeat.", "structure_found_by": "The clean boundary is flat, ordered and at 0 K. 854 trials on interatomic potentials, ranked by the learned potential PET-MAD, proposed its forms, at the crystal's own composition. r²SCAN relaxed the best in a periodic bicrystal, whose boundaries are about 14 Å apart, and this is the lowest that ended soundly, or the simplest that ties with it. It was then set between two perfect crystals at r²SCAN's lattice, which were held at the offset of that bicrystal's grains, and r²SCAN relaxed the 20 Å between them again, in a slab with about 7 Å or more of each. At 1.51 guests per nm², a learned potential proposed the guest's sites, r²SCAN relaxed 23 of them, and the lowest sound one was taken. Every cell was relaxed as a bicrystal with guests at one of its two boundaries, whose grains could part and slide, and then between perfect crystals as the clean one was. The guests are an ordered array, and not a random one. The dilute guest had no moment over 0.1 μB, so no cell has spin.", "tests": "On 15 ordered grain boundaries in 11 conductors, 25 Å of each crystal in the slab changed the resistance by at most 0.5%. Relaxing a region about 10 Å thicker around each of those boundaries changed its resistance by at most 2%. As a second code, SIESTA with TBtrans repeated 200 of our smaller ordered boundaries in PBEsol, on the same structures and by the same formula. Of those, 95 had a guest, and 183 were drawn at random. It gave no result on 2 more. Our DFT code's whole resistance differed from SIESTA's by a median 1.3%, and by at most 20%. In seven null tests, in which the guest was the host's own atom in a shaken supercell, the resistance came within 1.5% of the clean boundary's, and our margin for a real change is twice that. Without the refined run, what the guests add in the main method moved by a median 0.2% of the clean boundary's resistance, and by at most 3%, in 51 cells of 19 cases. A null test at copper's coherent twin was then 3.6% off, so without that run the margin is 7% at a boundary that reflects under a tenth.", "lab_check": "We found no usable measurement of what a known amount of an impurity adds to a boundary's resistance. On elemental metals' clean boundaries this method missed its lab check, as in earlier studies, since real polycrystals resisted up to several times as much.", "the_dilute_site": {"about": "In r²SCAN, PBEsol and RPBE, on r²SCAN's structures, scaled to each method's lattice, at a fixed length and at 0 K. A negative energy favours the boundary over the guest's lowest such site in the bulk. In 20 tests, twice the area moved such an energy by about 0.04 eV on average (3 to 6% of the mean size), and by 0.2 eV at most. The lab check above isn't of these energies.", "sort": "an added atom", "distance_from_the_boundary's_plane_A": 2.91, "segregation_energy_eV": {"r²SCAN": -0.48, "PBEsol": -0.42, "RPBE": -0.42}}, "by_coverage": [{"guests_per_nm2": 1.51, "guests'_spacing_along_their_rows_and_between_those_A": [8.3, 8.0], "doubts": ["Some of these results are doubtful; see the notes after them."], "results": {"r²SCAN": {"specific_resistance_fOhm_m2": 2.32, "conductance_per_fOhm_m2": 0.2444, "perfect_crystal's_ballistic_conductance_per_fOhm_m2": 0.563, "percent_of_channels_reflected": 56.6, "program's_estimate_of_the_k_sum's_error_in_the_conductance_percent": 0.8}, "PBEsol": {"specific_resistance_fOhm_m2": 2.23, "conductance_per_fOhm_m2": 0.2512, "perfect_crystal's_ballistic_conductance_per_fOhm_m2": 0.57, "percent_of_channels_reflected": 55.9, "program's_estimate_of_the_k_sum's_error_in_the_conductance_percent": 0.8}, "LAK": {"specific_resistance_fOhm_m2": 2.39, "conductance_per_fOhm_m2": 0.239, "perfect_crystal's_ballistic_conductance_per_fOhm_m2": 0.559, "percent_of_channels_reflected": 57.2, "program's_estimate_of_the_k_sum's_error_in_the_conductance_percent": 0.8}}, "clean_boundary's_specific_resistance_fOhm_m2": {"r²SCAN": 1.84, "PBEsol": 1.78, "LAK": 1.89}, "added_resistance_fOhm_m2": {"r²SCAN": 0.48, "PBEsol": 0.45, "LAK": 0.51}, "added_as_percent_of_the_clean": {"r²SCAN": 26, "PBEsol": 25, "LAK": 27}, "agreement": "All 3 methods with a value have it raise the resistance, by 25% to 27%.", "in_r²SCAN": {"guest's_neighbours_within_1.25_times_its_shortest_bonds_A": {"Si": [1.79, 1.8, 1.82], "Ni": [1.92]}, "widening_over_the_clean_boundary_A": 0.09, "grains'_slide_from_the_start_A": 0.06, "largest_change_in_a_distance_under_3.5_A_from_the_start_A": 0.04, "guest's_Bader_charge_e": -2.27}, "notes_on_the_results": {"doubts": ["In r²SCAN and PBEsol and LAK this cell or the clean one lacks the second, refined self-consistent run, so their difference is less sure."]}}], "the_boundary": {"about": "In r²SCAN, for the clean boundary in the periodic bicrystal. A bond joins unlike atoms within 2.94 Å. An atom is disturbed if its neighbours lie, as a root mean square, over a tenth of the shortest bond from their places in either grain.", "lattice_constants_A": [5.111, 3.345, 5.569], "energy_J_m2": 0.279, "excess_volume_A3_per_A2": 0.04, "repeat's_area_A2": 33.2, "the_boundary's_plane_is": "a glide plane", "disturbed_atoms_per_nm2": 12.0, "net_bonds_missing_per_nm2": 0.0, "shortest_distances_A": {"bicrystal": {"Ni–Ni": 2.6, "Ni–Si": 2.22, "Si–Si": 2.59}, "bulk": {"Ni–Ni": 2.64, "Ni–Si": 2.26, "Si–Si": 2.65}}}, "structure_at_1.51_guests_per_nm2": {"guest's_place_among_the_atoms_between_counted_from_0": 40, "repeat_in_the_plane_A": [[5.111, 6.4961, 0.0], [-5.111, 6.4961, 0.0]], "lower_crystal": {"fills_the_heights_below_A": 4.312, "vectors_A": [[5.111, 0.0, 0.0], [0.0, 6.4961, 0.0], [0.0, 1.7221, 2.8673]], "atoms_A": [["Ni", -1.239, 7.616, 8.438], ["Ni", 1.238, 10.864, 8.438], ["Ni", 3.793, 10.28, 8.788], ["Ni", 1.316, 7.032, 8.788], ["Si", -0.364, 10.507, 6.702], ["Si", 0.363, 8.981, 9.569], ["Si", 2.919, 7.39, 10.525], ["Si", 2.191, 8.916, 7.657]]}, "atoms_between_A": [["Si", 2.91, 3.935, 4.789], ["Si", -2.183, 3.923, 4.794], ["Si", 2.182, 7.173, 4.794], ["Si", -2.917, 7.174, 4.79], ["Ni", -1.238, 5.875, 5.579], ["Ni", 1.237, 9.123, 5.575], ["Ni", 3.867, 5.875, 5.582], ["Ni", 1.242, 2.628, 5.584], ["Ni", -1.313, 2.031, 5.904], ["Ni", 1.309, 5.292, 5.925], ["Ni", -1.324, 8.531, 5.922], ["Ni", -3.791, 5.278, 5.898], ["Si", 0.339, 7.237, 6.717], ["Si", 0.383, 0.737, 6.67], ["Si", -0.378, 10.478, 6.671], ["Si", -0.367, 3.986, 6.71], ["Si", 2.217, 8.853, 7.644], ["Si", -2.186, 5.646, 7.664], ["Si", 2.918, 5.61, 7.668], ["Si", -2.927, 8.869, 7.679], ["Ni", 1.224, 10.804, 8.348], ["Ni", 3.906, 7.557, 8.38], ["Ni", 1.229, 4.33, 8.461], ["Ni", -1.265, 7.557, 8.592], ["Ni", -3.807, 6.973, 8.756], ["Ni", 1.309, 6.975, 8.767], ["Ni", -1.318, 10.202, 8.771], ["Ni", -1.286, 3.783, 8.807], ["Si", -0.341, 12.148, 9.567], ["Si", 0.395, 8.922, 9.585], ["Si", 0.377, 2.458, 9.647], ["Si", -0.358, 5.695, 9.686], ["Si", -2.922, 4.052, 10.357], ["Si", 3.012, 7.359, 10.439], ["Si", 2.284, 4.145, 10.495], ["Si", -2.592, 7.566, 10.561], ["Ni", -1.227, 2.684, 11.262], ["Ni", 1.52, 6.095, 11.278], ["Ni", -1.263, 9.204, 11.299], ["Ni", -3.927, 5.99, 11.338], ["N", -0.36, 5.797, 11.502], ["Ni", 1.306, 8.668, 11.679], ["Ni", 3.832, 5.493, 11.686], ["Ni", 1.234, 2.589, 11.872], ["Si", -0.356, 7.353, 12.407], ["Si", -0.255, 0.935, 12.472], ["Ni", -2.665, 4.208, 12.484], ["Si", -0.3, 4.322, 12.508], ["Si", 0.164, 10.562, 12.54], ["Si", 2.192, 5.807, 13.43], ["Si", -2.196, 9.082, 13.465], ["Si", -2.986, 6.021, 13.545], ["Si", 2.912, 8.901, 13.562], ["Ni", 1.176, 3.893, 14.248], ["Ni", 1.204, 7.677, 14.382], ["Ni", -1.31, 7.173, 14.432], ["Ni", -1.323, 10.974, 14.468], ["Ni", 3.813, 7.067, 14.478], ["Ni", -3.893, 7.804, 14.531], ["Ni", 1.196, 10.306, 14.549], ["Ni", -1.367, 4.509, 14.622], ["Si", 0.338, 5.8, 15.356], ["Si", 0.368, 12.304, 15.422], ["Si", -0.449, 9.045, 15.424], ["Si", -0.433, 2.582, 15.441], ["Si", 2.179, 4.23, 16.313], ["Si", 2.777, 7.52, 16.409], ["Si", -2.287, 7.518, 16.43], ["Si", -2.931, 4.289, 16.48], ["Ni", 3.809, 5.586, 17.118], ["Ni", 1.161, 8.856, 17.161], ["Ni", -1.262, 5.575, 17.161], ["Ni", 1.167, 2.322, 17.165], ["Ni", 1.254, 6.126, 17.483], ["Ni", -1.382, 9.408, 17.524], ["Ni", -1.367, 2.898, 17.54], ["Ni", -3.851, 6.161, 17.543], ["Si", -0.399, 7.462, 18.288], ["Si", 0.318, 4.2, 18.292], ["Si", -0.425, 0.951, 18.302], ["Si", 0.279, 10.729, 18.313], ["Si", 2.854, 5.802, 19.222], ["Si", 2.129, 9.063, 19.252], ["Si", -2.245, 5.803, 19.252], ["Si", -2.977, 9.049, 19.256], ["Ni", 1.182, 7.104, 20.029], ["Ni", -1.293, 3.86, 20.034], ["Ni", -1.3, 10.357, 20.033], ["Ni", -3.93, 7.1, 20.038], ["Ni", -1.37, 7.687, 20.381], ["Ni", 3.73, 7.685, 20.383], ["Ni", 1.264, 4.44, 20.384], ["Ni", 1.256, 10.936, 20.402], ["Si", 0.302, 2.49, 21.16], ["Si", 0.301, 8.987, 21.162], ["Si", -0.427, 12.237, 21.161], ["Si", -0.416, 5.74, 21.16], ["Si", 2.132, 7.339, 22.117], ["Si", -2.977, 7.339, 22.12], ["Si", 2.862, 4.09, 22.12], ["Si", -2.243, 4.094, 22.121], ["Ni", -3.93, 5.392, 22.903], ["Ni", -1.296, 8.637, 22.903], ["Ni", 1.182, 5.391, 22.903], ["Ni", -1.298, 2.141, 22.903], ["Ni", 1.258, 2.73, 23.242], ["Ni", 3.736, 5.979, 23.244], ["Ni", 1.259, 9.228, 23.24], ["Ni", -1.372, 5.979, 23.243], ["Si", -0.423, 10.526, 24.027], ["Si", -0.422, 4.031, 24.028], ["Si", 0.308, 7.281, 24.028], ["Si", 0.307, 0.783, 24.028]], "upper_crystal": {"fills_the_heights_above_A": 24.506, "vectors_A": [[-5.111, 0.0, 0.0], [0.0, -6.4961, 0.0], [0.0, -1.7221, 2.8673]], "atoms_A": [["Ni", 6.292, 7.136, 20.029], ["Ni", 3.814, 3.888, 20.029], ["Ni", 1.259, 4.471, 20.38], ["Ni", 3.736, 7.719, 20.38], ["Si", 5.417, 4.245, 18.293], ["Si", 4.689, 5.771, 21.16], ["Si", 2.134, 7.362, 22.116], ["Si", 2.861, 5.836, 19.249]]}}, "run_times": ["r²SCAN relaxation between two leads, in our DFT code (96 atoms): 15 s on one H200.", "r²SCAN relaxation of a bicrystal and its third vector, in our DFT code (161 atoms): 15 s on one H100.", "r²SCAN relaxation of a bicrystal and its third vector, in our DFT code (160 atoms): 81 s on 32 vCPUs (AMD EPYC 9755).", "r²SCAN relaxation between two leads, in our DFT code (193 atoms): 26 s on one H100.", "r²SCAN transmission in our DFT code, 2 runs (140 to 281 atoms): 69 to 242 s each on one H100.", "PBEsol transmission in our DFT code, 2 runs (140 to 281 atoms): 61 to 217 s each on one H100.", "LAK transmission in our DFT code, 2 runs (140 to 281 atoms): 76 to 271 s each on one H100."]}